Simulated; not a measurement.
{"material": "Fm-3m Pt(111) on P-31m Ta₂N(11-2-1)", "family": "joints between two conductors", "design": {"substrate": "Ta2N", "film": "Pt", "fit": 1}, "method": "One abrupt interface between two stoichiometric slabs in vacuum, at 0 K, with the film strained to the substrate. Indices are on the axes of each space group's standard setting. Each crystal was relaxed beforehand in r²SCAN+rVV10 in VASP. The learned potential PET-MAD ranked its faces and endings, and with D3 chose the arrangement, and but for magnetic metals and some other magnets set the film's thinning and inner displacements and each slab's far face, which DFT holds as they are. r²SCAN+rVV10 in our DFT code (PAW, 480 eV, dipole correction) relaxed up to 6 Å on each side of the interface, and the same atoms of each slab alone, for up to three pairs of endings. The values are those of the pair with the highest work of separation less the cost of its two cuts, which is the potential's less what the bare slabs gain in DFT.", "check_against_measurements": {"summary": "The works were compared with published values for 30 pairs. The 6 pairs of solid elements, whose values rest on estimated surface energies, were 0.27 J/m² off (root mean square), but the 24 of a metal on a carbide, nitride or boride, mostly measured as liquid drops and then raised by 28% (the median by which the solid metals' calculated surface energies exceed their liquids' measured surface tensions), were 1.3 J/m² too high on average, and their differences hardly beat predicting none (1.15 against 1.26 J/m²). The work functions of 41 faces, nearly all of elements, were 0.31 eV off, and 0.11 eV too low on average. Works between other compounds, and the distance, are unchecked. About a fifth of the library was added after this comparison: most of its magnets, ordered alloys and semimetals, every crystal of over 24 atoms, and those with Pr, Nd or a noble gas.", "properties": {"work of separation": {"bar": "missed, with an error in a change of 1.18 J/m², against a bar of 0.45 and 1.44 for predicting no change", "least_change_taken_as_resolved": "1.45 J/m²"}, "contact potential": {"bar": "missed, with an error in a change of 0.41 eV, against a bar of 0.30 and 0.82 for predicting no change", "least_change_taken_as_resolved": "0.45 eV"}}}, "warnings": ["Nothing tests how far the two crystals would react in time, or whether this interface could be grown. Other faces, endings or oxygen contents can give very different values."], "substrate": {"formula": "Ta2N", "space_group": "P-31m", "lattice_lengths_A": [5.279, 5.279, 4.923], "face": "(11-2-1)", "cells_in_the_ending": 1, "outer_planes_before_relaxing": "Ta₃N₂, Ta₃ at 0.4 Å, N at 1.3 Å, Ta₃N₂ at 2.4 Å", "on_the_relaxed_bare_face": "each element's outermost atom lies at a depth of 0.0 Å for N and 0.2 Å for Ta", "bare_work_function_eV": 4.32}, "film": {"formula": "Pt", "space_group": "Fm-3m", "lattice_lengths_A": [3.935, 3.935, 3.935], "face": "(111)", "cells_in_the_ending": 1, "outer_planes_before_relaxing": "Pt, Pt at 2.3 Å", "note": "The lattice lengths are the unstrained crystal's, and the bare levels the strained film's.", "bare_work_function_eV": 5.82}, "fit": "15 cells of Pt(111) on 2 of Ta₂N(11-2-1), with [2-31] along [2-1-13], in 102.2 Å² and 180 atoms; the film is strained by +3.8% and −2.1% in the plane and −1.0% along its normal", "values": {"work_of_separation_J_per_m2": 5.36, "shortest_distance_across_A": 2.52, "contact_potential_eV": 1.49}, "standard_errors": {}, "definitions": {"work_of_separation_J_per_m2": "The energy to part the interface into two relaxed slabs, with the film still strained.", "shortest_distance_across_A": "The shortest distance between an atom of the substrate and one of the film.", "contact_potential_eV": "The film's work function less the substrate's, on the bare faces that join."}, "search": ["the learned potential PET-MAD, with D3's dispersion, relaxed 32 placings of 2 pairs of endings, and has a work of separation of 5.57 J/m² for this one", "Ta₂N ends, before relaxing and in one cell of its face, in Ta₃N₂, Ta₃ at 0.4 Å, N at 1.3 Å, Ta₃N₂ at 2.4 Å"], "other_endings": ["in the same DFT with Ta₂N ending in N, Ta₃N₂ at 1.1 Å, Ta₃ at 1.3 Å, N at 2.3 Å, which ranks 0.94 J/m² behind: contact potential +1.60 eV and work of separation 4.44 J/m², with a bare work function of 4.21 eV for Ta₂N and Pt–N nearest across (its joined cell's furthest atom, of N, moved 0.37 Å)"], "bonding": "shortest distance across 2.52 Å (Pt–Ta, the film's atom first); contacts within 1.17 times their covalent radii and 0.7 Å of both atoms' shortest: Pt–Ta 35.2 per nm² at 2.52–3.25 Å", "structure": {"cell_A": [[7.219, 0.0, 0.0], [-2.855, 14.152, 0.0], [0.0, 0.0, 38.4]], "symbols": "N Ta Ta Ta N N Ta Ta Ta N Ta Ta Ta N N Ta Ta Ta N Ta Ta Ta N N Ta Ta Ta N Ta Ta Ta N N Ta Ta Ta N Ta Ta Ta N N Ta Ta Ta N Ta Ta Ta N N Ta Ta Ta N Ta Ta Ta N N Ta Ta Ta N Ta Ta Ta N N Ta Ta Ta N Ta Ta Ta N N Ta Ta Ta N Ta Ta Ta N N Ta Ta Ta Pt Pt Pt Pt Pt Pt Pt Pt Pt Pt Pt Pt Pt Pt Pt Pt Pt Pt Pt Pt Pt Pt Pt Pt Pt Pt Pt Pt Pt Pt Pt Pt Pt Pt Pt Pt Pt Pt Pt Pt Pt Pt Pt Pt Pt Pt Pt Pt Pt Pt Pt Pt Pt Pt Pt Pt Pt Pt Pt Pt Pt Pt Pt Pt Pt Pt Pt Pt Pt Pt Pt Pt Pt Pt Pt Pt Pt Pt Pt Pt Pt Pt Pt Pt Pt Pt Pt Pt Pt Pt", "substrate_atoms": 90, "positions_from_the_learned_potential_A": [[-0.89, 6.64, 7.26], [6.34, 0.72, 8.07], [2.99, 5.52, 8.2], [0.98, 3.06, 8.2], [4.2, 0.53, 8.05], [6.11, 2.86, 8.05], [4.01, 2.63, 8.5], [5.9, 5.01, 8.35], [2.05, 0.32, 8.35], [2.49, 3.87, 9.4], [0.96, 5.12, 10.3], [6.23, 2.77, 10.36], [4.31, 0.43, 10.37], [6.05, 4.91, 10.51], [2.18, 0.18, 10.51], [-1.4, 7.05, 10.71], [1.99, 2.3, 10.72], [3.93, 4.66, 10.72], [5.79, 1.17, 11.71], [4.32, 2.37, 12.68], [2.39, 0.01, 12.68], [6.25, 4.73, 12.68], [2.19, 2.14, 12.88], [4.13, 4.5, 12.89], [2.0, 4.27, 13.04], [3.94, 6.64, 13.06], [0.05, 1.91, 13.06], [0.5, 5.5, 13.98], [-0.97, 6.7, 15.06], [4.3, 4.32, 15.07], [2.37, 2.0, 15.05], [4.15, 6.46, 15.27], [0.22, 1.76, 15.26], [5.3, 1.53, 15.46], [0.02, 3.89, 15.28], [2.01, 6.26, 15.28], [3.82, 2.74, 16.49], [2.31, 3.97, 17.48], [0.36, 1.69, 17.46], [4.28, 6.3, 17.5], [0.2, 3.81, 17.35], [2.17, 6.07, 17.33], [0.11, 5.87, 17.65], [3.23, 1.01, 17.64], [5.36, 3.58, 17.71], [-2.31, 13.71, 7.26], [4.92, 7.79, 8.07], [1.56, 12.59, 8.2], [-0.45, 10.14, 8.2], [2.77, 7.61, 8.05], [4.68, 9.94, 8.05], [2.58, 9.71, 8.5], [4.47, 12.08, 8.35], [0.63, 7.39, 8.35], [1.06, 10.95, 9.4], [-0.47, 12.2, 10.3], [4.8, 9.85, 10.36], [2.88, 7.5, 10.37], [4.62, 11.99, 10.51], [0.75, 7.25, 10.51], [-2.82, 14.13, 10.71], [0.57, 9.38, 10.72], [2.51, 11.74, 10.72], [4.37, 8.25, 11.71], [2.89, 9.45, 12.68], [0.96, 7.09, 12.68], [4.82, 11.81, 12.68], [0.77, 9.21, 12.89], [2.71, 11.57, 12.9], [0.58, 11.35, 13.04], [2.49, 13.71, 13.06], [-1.36, 8.98, 13.06], [-0.95, 12.58, 13.98], [-2.42, 13.8, 15.06], [2.92, 11.42, 15.09], [1.01, 9.06, 15.06], [2.68, 13.55, 15.26], [-1.11, 8.82, 15.25], [3.96, 8.6, 15.44], [-1.38, 10.95, 15.28], [0.54, 13.31, 15.28], [2.46, 9.83, 16.43], [0.99, 11.07, 17.48], [-0.86, 8.76, 17.46], [2.75, 13.46, 17.48], [-1.15, 10.84, 17.32], [0.59, 13.14, 17.33], [-1.5, 12.86, 17.68], [2.05, 8.14, 17.69], [4.02, 10.47, 17.75], [1.91, 6.5, 31.14], [2.91, 5.23, 28.88], [0.75, 7.73, 26.66], [1.74, 6.46, 24.44], [2.77, 5.22, 22.18], [1.19, 4.86, 19.95], [1.34, 9.33, 31.14], [2.34, 8.06, 28.88], [0.18, 10.56, 26.66], [1.16, 9.27, 24.44], [2.14, 8.05, 22.17], [0.43, 7.66, 19.73], [3.93, 8.39, 31.14], [4.93, 7.11, 28.88], [2.78, 9.62, 26.66], [3.77, 8.34, 24.43], [4.78, 7.09, 22.13], [3.16, 6.83, 19.9], [-0.69, 7.44, 31.14], [0.31, 6.17, 28.88], [5.37, 8.67, 26.66], [-0.86, 7.4, 24.42], [0.14, 6.16, 22.16], [5.73, 5.73, 19.73], [0.77, 12.16, 31.14], [1.77, 10.89, 28.88], [-0.39, 13.39, 26.66], [0.62, 12.12, 24.45], [1.62, 10.83, 22.2], [-0.01, 10.5, 19.91], [3.36, 11.22, 31.14], [4.36, 9.94, 28.88], [2.21, 12.45, 26.66], [3.2, 11.17, 24.44], [4.2, 9.91, 22.17], [2.53, 9.64, 19.8], [-1.26, 10.27, 31.14], [-0.26, 9.0, 28.88], [4.8, 11.5, 26.66], [-1.42, 10.23, 24.44], [-0.45, 8.94, 22.15], [5.09, 8.71, 19.72], [3.05, 0.84, 31.14], [1.2, 13.72, 28.88], [1.89, 2.07, 26.66], [2.92, 0.82, 24.42], [1.1, 13.67, 22.2], [-0.43, 13.45, 19.99], [2.79, 14.05, 31.14], [3.79, 12.77, 28.88], [4.49, 1.12, 26.66], [2.65, 14.01, 24.45], [3.67, 12.77, 22.2], [2.09, 12.35, 19.81], [-1.83, 13.1, 31.14], [-0.83, 11.83, 28.88], [7.09, 0.18, 26.66], [-1.97, 13.08, 24.44], [-0.95, 11.79, 22.23], [4.71, 11.6, 19.98], [2.48, 3.67, 31.14], [3.48, 2.4, 28.88], [1.32, 4.9, 26.66], [2.34, 3.64, 24.43], [3.39, 2.37, 22.13], [1.87, 2.08, 19.72], [5.07, 2.73, 31.14], [6.08, 1.45, 28.88], [3.92, 3.96, 26.66], [4.94, 2.7, 24.43], [5.96, 1.39, 22.2], [4.53, 1.02, 19.81], [0.45, 1.78, 31.14], [1.45, 0.51, 28.88], [6.51, 3.01, 26.66], [0.32, 1.75, 24.43], [1.34, 0.53, 22.16], [7.08, 0.11, 19.6], [4.5, 5.56, 31.14], [5.51, 4.28, 28.88], [3.35, 6.79, 26.66], [4.35, 5.52, 24.42], [5.37, 4.26, 22.14], [3.78, 3.92, 19.79], [-0.12, 4.61, 31.14], [0.88, 3.34, 28.88], [5.94, 5.84, 26.66], [-0.27, 4.58, 24.43], [0.77, 3.3, 22.2], [6.49, 2.84, 19.94]], "relaxed_positions_A": [[-0.89, 6.64, 7.26], [6.34, 0.72, 8.07], [2.99, 5.52, 8.2], [0.98, 3.06, 8.2], [4.2, 0.53, 8.05], [6.11, 2.86, 8.05], [4.01, 2.63, 8.5], [5.9, 5.01, 8.35], [2.05, 0.32, 8.35], [2.49, 3.87, 9.4], [0.96, 5.12, 10.3], [6.23, 2.77, 10.36], [4.31, 0.43, 10.37], [6.05, 4.91, 10.51], [2.18, 0.18, 10.51], [-1.4, 7.05, 10.71], [1.99, 2.3, 10.72], [3.93, 4.66, 10.72], [5.79, 1.17, 11.71], [4.32, 2.37, 12.68], [2.39, 0.01, 12.68], [6.25, 4.73, 12.68], [2.19, 2.14, 12.89], [4.13, 4.5, 12.91], [2.0, 4.28, 13.02], [3.94, 6.64, 13.06], [0.05, 1.91, 13.06], [0.5, 5.5, 13.98], [-0.97, 6.7, 15.05], [4.31, 4.32, 15.07], [2.36, 2.0, 15.05], [4.15, 6.46, 15.26], [0.22, 1.74, 15.25], [5.29, 1.52, 15.42], [0.01, 3.89, 15.28], [1.99, 6.26, 15.28], [3.81, 2.73, 16.49], [2.29, 3.95, 17.51], [0.37, 1.67, 17.44], [4.25, 6.26, 17.49], [0.19, 3.79, 17.32], [2.16, 6.06, 17.31], [0.09, 5.86, 17.66], [3.22, 0.99, 17.65], [5.36, 3.55, 17.72], [-2.31, 13.71, 7.26], [4.92, 7.79, 8.07], [1.56, 12.59, 8.2], [-0.45, 10.14, 8.2], [2.77, 7.61, 8.05], [4.68, 9.94, 8.05], [2.58, 9.71, 8.5], [4.47, 12.08, 8.35], [0.63, 7.39, 8.35], [1.06, 10.95, 9.4], [-0.47, 12.2, 10.3], [4.8, 9.85, 10.36], [2.88, 7.5, 10.37], [4.62, 11.99, 10.51], [0.75, 7.25, 10.51], [-2.82, 14.13, 10.71], [0.57, 9.38, 10.72], [2.51, 11.74, 10.72], [4.37, 8.25, 11.71], [2.89, 9.45, 12.68], [0.96, 7.09, 12.68], [4.82, 11.81, 12.68], [0.77, 9.21, 12.9], [2.7, 11.58, 12.91], [0.57, 11.35, 13.01], [2.5, 13.72, 13.05], [-1.36, 8.98, 13.06], [-0.94, 12.58, 13.97], [-2.41, 13.79, 15.04], [2.91, 11.41, 15.08], [1.01, 9.05, 15.06], [2.7, 13.55, 15.25], [-1.13, 8.81, 15.25], [3.95, 8.6, 15.41], [-1.38, 10.97, 15.28], [0.54, 13.31, 15.28], [2.42, 9.84, 16.44], [0.98, 11.09, 17.55], [-0.89, 8.78, 17.44], [2.76, 13.47, 17.47], [-1.14, 10.84, 17.3], [0.61, 13.13, 17.3], [-1.52, 12.87, 17.69], [2.03, 8.13, 17.69], [4.02, 10.47, 17.73], [1.91, 6.51, 31.1], [2.91, 5.23, 28.85], [0.75, 7.74, 26.62], [1.76, 6.49, 24.41], [2.8, 5.27, 22.16], [1.18, 4.89, 19.97], [1.34, 9.34, 31.1], [2.34, 8.06, 28.85], [0.18, 10.57, 26.62], [1.18, 9.3, 24.42], [2.17, 8.1, 22.16], [0.43, 7.7, 19.73], [3.93, 8.39, 31.1], [4.93, 7.12, 28.85], [2.78, 9.62, 26.62], [3.78, 8.37, 24.39], [4.8, 7.13, 22.11], [3.16, 6.87, 19.89], [-0.69, 7.45, 31.1], [0.31, 6.18, 28.85], [5.37, 8.68, 26.62], [-0.85, 7.42, 24.4], [0.17, 6.2, 22.15], [5.72, 5.8, 19.74], [0.76, 12.17, 31.1], [1.77, 10.89, 28.85], [-0.39, 13.4, 26.62], [0.64, 12.15, 24.43], [1.65, 10.87, 22.2], [-0.0, 10.57, 19.96], [3.36, 11.22, 31.1], [4.36, 9.95, 28.85], [2.2, 12.45, 26.62], [3.23, 11.2, 24.41], [4.23, 9.95, 22.15], [2.53, 9.67, 19.77], [-1.26, 10.28, 31.1], [-0.26, 9.01, 28.85], [4.8, 11.51, 26.62], [-1.41, 10.25, 24.42], [-0.42, 8.97, 22.15], [5.11, 8.76, 19.73], [3.05, 0.85, 31.1], [1.2, 13.73, 28.85], [1.89, 2.08, 26.62], [2.93, 0.85, 24.39], [1.12, 13.71, 22.18], [-0.45, 13.48, 19.98], [2.79, 14.05, 31.1], [3.79, 12.78, 28.85], [4.49, 1.13, 26.62], [2.66, 14.04, 24.42], [3.68, 12.81, 22.19], [2.09, 12.38, 19.83], [-1.83, 13.11, 31.1], [-0.83, 11.84, 28.85], [7.08, 0.19, 26.62], [-1.96, 13.11, 24.41], [-0.93, 11.84, 22.22], [4.7, 11.62, 19.97], [2.48, 3.68, 31.1], [3.48, 2.4, 28.85], [1.32, 4.91, 26.62], [2.36, 3.66, 24.4], [3.4, 2.42, 22.1], [1.88, 2.11, 19.71], [5.07, 2.73, 31.1], [6.08, 1.46, 28.85], [3.92, 3.96, 26.62], [4.95, 2.73, 24.4], [5.97, 1.42, 22.18], [4.52, 1.06, 19.8], [0.45, 1.79, 31.1], [1.45, 0.52, 28.85], [6.51, 3.02, 26.62], [0.33, 1.77, 24.42], [1.34, 0.57, 22.14], [7.07, 0.14, 19.59], [4.5, 5.56, 31.1], [5.51, 4.29, 28.85], [3.35, 6.79, 26.62], [4.37, 5.54, 24.39], [5.4, 4.31, 22.13], [3.78, 3.99, 19.78], [-0.12, 4.62, 31.1], [0.88, 3.35, 28.85], [5.94, 5.85, 26.62], [-0.25, 4.6, 24.4], [0.79, 3.33, 22.18], [6.48, 2.87, 19.95]], "largest_force_eV_per_A": 0.054}, "run_times": ["structure search with the learned potential PET-MAD and D3 (180 atoms): 297 s on 16 vCPUs (AMD EPYC).", "r²SCAN+rVV10 relaxation of a slab in our DFT code, 5 runs (90 to 180 atoms): 87 to 1,036 s each on 16 vCPUs (AMD EPYC, Intel Xeon).", "r²SCAN+rVV10 single point of a slab in our DFT code, 5 runs (90 to 180 atoms): 55 to 592 s each on 16 vCPUs (AMD EPYC)."]}